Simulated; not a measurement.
{"formula": "Mn3Rh", "space_group": "Pm-3m", "property": "magnetic moments under pressure", "method": {"name": "r²SCAN, from cells of slightly less and more volume with the shape and atoms relaxed, at 0 K", "program": "dft", "known_error": "In our tests of r²SCAN on three strongly magnetic metals, the net moment's fall with pressure was within 12% of the measured one in two of them, but three times too small in YFe₂, and in 29 crystals whose d ln m/d ln V was 1 or more, another meta-GGA found no magnetic order in half, and typically differed by a factor of two in the rest."}, "notes": ["r²SCAN can give V, Cr or Mn moments that are too large, or that the real metal lacks, and may then make it far too soft. In one test, on ten metals in which a third or more of the atoms were of those elements and had at least 1 μB, three bulk moduli were 24 to 43% below the measured ones, and the rest within 18%.", "The remaining notes are on the crystal's structure and ground state.", "r²SCAN can give a metal moments that are too large, or that the real one lacks, and can choose the wrong order.", "r²SCAN's large moments on Mn made several metals' volumes over 5% too large in our tests."], "caution": "The crystal's structure or ground state is in some doubt; see the notes after the results.", "values": {"log_moment_slope_with_log_volume": 0.62, "hydrostatic_bulk_modulus_GPa": 125}, "structure": {"cell": {"a": 3.83}, "sites": [["Mn", "3c", 0, 0.5, 0.5], ["Rh", "1a", 0, 0, 0]], "relaxed_in": "r²SCAN", "starting_structure": "a measured one from the Crystallography Open Database"}, "ground_state": {"method": "r²SCAN", "program": "dft", "energy_above_hull_meV_per_atom": 0, "magnetic_order": "ferrimagnetic"}, "notes_on_the_results": {"notes": ["With 2% less and more volume (steps of 0.02 in ln V), and the shape and atoms relaxed, in the same magnetic order, the pressure changes by +2.61 and −2.38 GPa, which is a bulk modulus of 125 GPa.", "The integral of the spin density's size, which is 3.05 μB per atom, changes by −1.26% when squeezed and by +1.21% when stretched, so d ln m/d ln V is 0.62. The net moment changes by −0.028 and +0.028 μB per formula unit.", "The remaining notes are on the crystal's structure and ground state.", "A non-collinear magnetic order, of which none was calculated, is likely to be lower.", "In its magnetic order, a distortion strains the crystal by up to 2.4%, which is averaged out in the structure that is given."]}, "run_times": {"this_property": ["r²SCAN relaxation in a fixed cell, 7 runs (4 atoms, 3,718 k-points, spin-polarised, 1 step): 7 to 10 s each on 16 vCPUs (AMD EPYC), summing to 62 s."]}}